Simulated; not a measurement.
{"material": "amorphous Si₉₅Sr₅ oxide", "family": "silicate, aluminate and oxynitride glasses", "design": {"Al": 0, "Mg": 0, "Sr": 5, "La": 0, "Y": 0, "Sc": 0, "Ta": 0, "Ti": 0, "nitrogen": 0}, "nominal_atomic_percent": {"Si": 32.2, "Sr": 1.7, "O": 66.1}, "method": "A learned potential (a NEP fitted to r²SCAN) cooled 16 melts of about 401 atoms from 4150 K at 7 K/ps in LAMMPS. Anions were kept from pairing in the melts, and any percentage of N in the name is of the anions. The densities and neighbours are the potential's, at 300 K, over the 16 that stayed amorphous. The mean coordination counts the anions around a cation, which lie within 2.1 Å of Si and 3.3 Å of Sr. The neighbours are counted in the same way. The rest are means over small cells, which the potential quenched faster. r²SCAN in the DFT code relaxed the atoms without spin, in a cell whose volume the potential had set, and HSE06 was run on the result. A gap lies between a cell's highest filled and lowest empty levels at Γ, so tail and defect states count. The formation energy is from the elements' crystals and O₂ and N₂ molecules, with no correction. The quench is many orders of magnitude faster than any real melt's, and the glass has no hydrogen or pores, so a deposited film may be denser or lighter. This composition may crystallise or unmix when it is really melted.", "check_against_measurements": {"summary": "This method's density was compared with 56 measurements on bulk silicate, aluminate and oxynitride glasses, of which 23 were new after the potential's last refit. It was 4% low on average and 11% low at worst, in the only glass with Ta, and a change between two glasses was off by 3.7% (root mean square). Only one glass had Ti, and every one with nitrogen also had Mg, Sr, Sc, Y or La. The number density is the same quantity over the known mean mass, so it has the same errors. No deposited film was compared, and nor was any gap, formation energy or coordination number.", "properties": {"density": {"bar": "met", "least_change_taken_as_resolved": "8%"}, "number density": {"bar": "met", "least_change_taken_as_resolved": "8%"}}}, "density_g_per_cm3": {"mean": 2.307, "standard_error": 0.011}, "atoms_per_nm3": {"mean": 65.812, "standard_error": 0.323}, "mean_coordination": {"mean": 4.13, "standard_error": 0.007}, "formation_energy_ev_per_atom": {"mean": -2.928, "standard_error": 0.004}, "r2scan_gap_ev": {"mean": 4.699, "standard_error": 0.103}, "hse06_gap_ev": {"mean": 5.763, "standard_error": 0.1}, "each_glass_density_g_per_cm3": [2.346, 2.321, 2.329, 2.294, 2.25, 2.289, 2.368, 2.313, 2.294, 2.254, 2.238, 2.247, 2.299, 2.344, 2.335, 2.386], "neighbours": {"Si": {"O": {"number": 4.005, "distance_angstrom": 1.625}}, "Sr": {"O": {"number": 6.486, "distance_angstrom": 2.694}}}, "small_cells": {"asked": 6, "relaxed": 6, "with_hse06": 6, "whose_relaxation_ended_early": 0, "with_crystalline_order": 0}, "run_times": ["a learned potential's quench at 7 K/ps in LAMMPS, 4 melts to a run, 4 runs (399 to 401 atoms): 4,181 to 5,667 s each on 4 vCPUs (AMD EPYC).", "a learned potential's quench of 6 small cells in LAMMPS (80 atoms): 213 s on 4 vCPUs (AMD EPYC).", "r²SCAN relaxation, 6 runs (79 to 80 atoms): 33 to 73 s each on 16 vCPUs (AMD EPYC, Intel Xeon).", "r²SCAN single point, 6 runs (79 to 80 atoms): 5 to 14 s each on 16 vCPUs (AMD EPYC, Intel Xeon).", "HSE06 single point, 6 runs (79 to 80 atoms): 13 to 32 s each on 16 vCPUs (AMD EPYC, Intel Xeon)."]}